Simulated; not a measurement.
{"formula": "ZnIrF6", "space_group": "P-31c", "property": "electronic permittivity and Born charges", "method": {"name": "HSE06 perturbation theory, with the ions held, on the structure from r²SCAN, in its magnetic order", "program": "dft", "known_error": "In our tests of HSE06 on 15 magnetic insulators, beside four in which it gave no value or didn't finish, the electronic permittivity was typically 6% from the measured one, and no crystal's mean error was much over 10%, except in two compounds of Eu, whose values were 20 and 51% too high, but no tested crystal had a moment on a 4d or 5d metal."}, "notes": ["The indices and the reflectance, at normal incidence, hold well below the gap and above the vibrations, and the polarisability is by Clausius and Mossotti's relation. A single permittivity is a mean over directions, and the single index and the reflectance follow from the mean electronic permittivity. The principal indices are listed lowest first, and the birefringence is their spread.", "Tensors have x along a and y in the plane of a and b, and a Born tensor is that of the atom at its site's listed position, with a row for each direction of the field.", "The structure's stability wasn't tested in HSE06.", "The values leave out spin–orbit coupling.", "The remaining notes are on the crystal's structure and ground state.", "With spin–orbit coupling a gap in r²SCAN is usually too narrow, so it needn't be nearer the real one than the gap without.", "The magnetic orders were compared without spin–orbit coupling, which is strong on Ir, and can change which is lowest.", "r²SCAN can choose the wrong magnetic order, or give one to a crystal that really has none."], "caution": "Some of these results are doubtful; see the notes after them.", "values": {"electronic_permittivity": 2.68, "refractive_index": 1.64, "principal_refractive_indices": [1.626, 1.626, 1.659], "birefringence": 0.033, "reflectance_below_the_gap": 0.058, "electronic_polarisability_Å3_per_formula_unit": 8.4, "electronic_permittivity_tensor": [[2.64, 0, 0], [0, 2.64, 0], [0, 0, 2.75]], "born_charges_e": [{"site": "Zn", "mean": 2.68, "tensor": [[2.55, 0, 0], [0, 2.55, 0], [0, 0, 2.95]]}, {"site": "Ir", "mean": 3.7, "tensor": [[3.65, 0.31, 0], [-0.31, 3.65, 0], [0, 0, 3.8]]}, {"site": "F", "mean": -1.06, "tensor": [[-0.56, 0.31, 0.2], [0.25, -1.5, -0.77], [0.17, -0.76, -1.13]]}]}, "structure": {"cell": {"a": 4.929, "c": 9.323}, "sites": [["Zn", "2c", "1/3", "2/3", 0.25], ["Ir", "2b", 0, 0, 0], ["F", "12i", 0.011, 0.3246, 0.1228]], "relaxed_in": "r²SCAN", "starting_structure": "a calculated one from the Alexandria database"}, "ground_state": {"method": "r²SCAN", "program": "dft", "energy_above_hull_meV_per_atom": 6, "magnetic_order": "antiferromagnetic"}, "notes_on_the_results": {"notes": ["Where the gap without exact exchange is narrow or closed, as it is here, HSE06's electronic permittivity can be far off.", "The remaining notes are on the crystal's structure and ground state.", "The crystal lies 6 meV per atom above another structure of this formula, one built by analogy with a form of ZnRhF₆, in space group R-3.", "Without a U, the gap in r²SCAN of a compound with moments on an open d shell can be several times too narrow.", "Spin–orbit coupling takes the ground state's largest spin moment from 0.52 to 0.30 μB."]}, "run_times": {"this_property": ["HSE06 single point (16 atoms, 48 k-points, spin-polarised): 37 s on 16 vCPUs (Intel Xeon).", "HSE06 DFPT permittivity and Born charges with their ground state (16 atoms, 48 k-points, further k-points of its own for the field's response, spin-polarised): 9.3 min on 32 vCPUs (Intel Xeon).", "Together these used 5.1 vCPU-hours."]}}